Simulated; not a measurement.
{"series": "on α-cristobalite SiO₂(101) with 4.9 single silanols per nm²: YL₃ binds at O–H and loses L as HL", "what_changes": "the ligand L", "about": "These values are gathered from the members' own records, and the series may have further members that aren't given here. A pair of members is compared in the methods that have both. The methods disagree on it if two put it in opposite orders, each by more than any stated margin, and it's otherwise too close to tell if one is within that margin. Signs are counted likewise. A percentage is null where the mean size is within the margin. Agreement between methods doesn't show that they're right.", "quantities": [{"quantity": "the barrier from the lowest earlier minimum on the surface to the saddle, in eV", "methods_and_checks": ["Plane-wave PAW DFT on slabs in the DFT code, with no zero-point terms. A learned potential proposed the structures, r²SCAN+rVV10 converged them, and any other method is a single point on those. This sort of step missed our check against measurements. Against 4 measured apparent activation energies, of silanes with silica's OH and of water with Al–CH₃, with zero-point terms added, r²SCAN+rVV10 was off by 0.27 eV on average (31% of their mean size), and too low in 2. On the same structures the error was 0.26 eV (30%) in HSE06-D3(BJ), 0.28 eV (33%) in rev-vdW-DF2, 0.48 eV (56%) in RPBE. Of 5 differences over 0.3 eV between those cases, r²SCAN+rVV10 had the right sign in 3, and was off by 0.45 eV (55%) on average. One reference was measured in supercritical CO₂, and one is our slope through two measured rates. No barrier of a metal precursor, or on a nitride, was checked. As a rough test of energies, one molecule's ligand exchanges in r²SCAN+rVV10 released this share of a whole cycle's measured heat, which includes the film's condensation: 72% for Al₂O₃. RPBE has no dispersion term, so can put a state that dispersion binds, as it does a large adsorbed molecule, far too high. The methods' agreement is therefore also counted without it."], "members": [{"member": "Cp", "r²SCAN+rVV10": 0.67, "HSE06-D3(BJ)": 0.72, "rev-vdW-DF2": 0.59, "RPBE": 0.66, "ωB97M-V": 0.86}, {"member": "MeCp", "r²SCAN+rVV10": 0.57, "HSE06-D3(BJ)": 0.63, "rev-vdW-DF2": 0.51, "RPBE": 0.62, "ωB97M-V": 0.77}], "agreement": {"margin": 0.03, "all methods but RPBE": {"on_each_member's_sign": {"agree": 2, "disagree": 0}, "on_each_pair's_order": {"agree": 1, "disagree": 0}}, "all methods": {"on_each_member's_sign": {"agree": 2, "disagree": 0}, "on_each_pair's_order": {"agree": 1, "disagree": 0}}, "HSE06-D3(BJ) against r²SCAN+rVV10": {"on_each_member's_sign": {"agree": 2, "disagree": 0}, "on_each_pair's_order": {"agree": 1, "disagree": 0}, "mean_difference": 0.055, "mean_absolute_difference_as_percent_of_the_mean_size": 8.9, "mean_absolute_difference_in_changes_between_members_as_percent_of_their_mean_size": 10.0}, "rev-vdW-DF2 against r²SCAN+rVV10": {"on_each_member's_sign": {"agree": 2, "disagree": 0}, "on_each_pair's_order": {"agree": 1, "disagree": 0}, "mean_difference": -0.07, "mean_absolute_difference_as_percent_of_the_mean_size": 11.3, "mean_absolute_difference_in_changes_between_members_as_percent_of_their_mean_size": 20.0}, "ωB97M-V against r²SCAN+rVV10": {"on_each_member's_sign": {"agree": 2, "disagree": 0}, "on_each_pair's_order": {"agree": 1, "disagree": 0}, "mean_difference": 0.195, "mean_absolute_difference_as_percent_of_the_mean_size": 31.5, "mean_absolute_difference_in_changes_between_members_as_percent_of_their_mean_size": 10.0}, "RPBE against r²SCAN+rVV10": {"on_each_member's_sign": {"agree": 2, "disagree": 0}, "on_each_pair's_order": {"agree": 1, "disagree": 0}, "mean_difference": 0.02, "mean_absolute_difference_as_percent_of_the_mean_size": 4.8, "mean_absolute_difference_in_changes_between_members_as_percent_of_their_mean_size": 60.0}}}, {"quantity": "the largest rise on the whole way from the reactants to the products, any desorption included, in eV", "methods_and_checks": ["Plane-wave PAW DFT on slabs in the DFT code, with no zero-point terms. A learned potential proposed the structures, r²SCAN+rVV10 converged them, and any other method is a single point on those. This sort of step missed our check against measurements. Against 4 measured apparent activation energies, of silanes with silica's OH and of water with Al–CH₃, with zero-point terms added, r²SCAN+rVV10 was off by 0.27 eV on average (31% of their mean size), and too low in 2. On the same structures the error was 0.26 eV (30%) in HSE06-D3(BJ), 0.28 eV (33%) in rev-vdW-DF2, 0.48 eV (56%) in RPBE. Of 5 differences over 0.3 eV between those cases, r²SCAN+rVV10 had the right sign in 3, and was off by 0.45 eV (55%) on average. One reference was measured in supercritical CO₂, and one is our slope through two measured rates. No barrier of a metal precursor, or on a nitride, was checked. As a rough test of energies, one molecule's ligand exchanges in r²SCAN+rVV10 released this share of a whole cycle's measured heat, which includes the film's condensation: 72% for Al₂O₃. RPBE has no dispersion term, so can put a state that dispersion binds, as it does a large adsorbed molecule, far too high. The methods' agreement is therefore also counted without it."], "members": [{"member": "Cp", "r²SCAN+rVV10": 0.78, "HSE06-D3(BJ)": 0.72, "rev-vdW-DF2": 0.66, "RPBE": 0.78, "ωB97M-V": 0.86}, {"member": "MeCp", "r²SCAN+rVV10": 0.88, "HSE06-D3(BJ)": 0.85, "rev-vdW-DF2": 0.84, "RPBE": 0.81, "ωB97M-V": 0.88}], "agreement": {"margin": 0.03, "all methods but RPBE": {"on_each_member's_sign": {"agree": 2, "disagree": 0}, "on_each_pair's_order": {"agree": 0, "disagree": 0, "too_close_to_tell": 1}}, "all methods": {"on_each_member's_sign": {"agree": 2, "disagree": 0}, "on_each_pair's_order": {"agree": 0, "disagree": 0, "too_close_to_tell": 1}}, "HSE06-D3(BJ) against r²SCAN+rVV10": {"on_each_member's_sign": {"agree": 2, "disagree": 0}, "on_each_pair's_order": {"agree": 1, "disagree": 0}, "mean_difference": -0.045, "mean_absolute_difference_as_percent_of_the_mean_size": 5.4, "mean_absolute_difference_in_changes_between_members_as_percent_of_their_mean_size": 30.0}, "rev-vdW-DF2 against r²SCAN+rVV10": {"on_each_member's_sign": {"agree": 2, "disagree": 0}, "on_each_pair's_order": {"agree": 1, "disagree": 0}, "mean_difference": -0.08, "mean_absolute_difference_as_percent_of_the_mean_size": 9.6, "mean_absolute_difference_in_changes_between_members_as_percent_of_their_mean_size": 80.0}, "ωB97M-V against r²SCAN+rVV10": {"on_each_member's_sign": {"agree": 2, "disagree": 0}, "on_each_pair's_order": {"agree": 0, "disagree": 0, "too_close_to_tell": 1}, "mean_difference": 0.04, "mean_absolute_difference_as_percent_of_the_mean_size": 4.8, "mean_absolute_difference_in_changes_between_members_as_percent_of_their_mean_size": 80.0}, "RPBE against r²SCAN+rVV10": {"on_each_member's_sign": {"agree": 2, "disagree": 0}, "on_each_pair's_order": {"agree": 0, "disagree": 0, "too_close_to_tell": 1}, "mean_difference": -0.035, "mean_absolute_difference_as_percent_of_the_mean_size": 4.2, "mean_absolute_difference_in_changes_between_members_as_percent_of_their_mean_size": 70.0}}}, {"quantity": "the saddle's energy from the gas, in eV", "methods_and_checks": ["Plane-wave PAW DFT on slabs in the DFT code, with no zero-point terms. A learned potential proposed the structures, r²SCAN+rVV10 converged them, and any other method is a single point on those. This sort of step missed our check against measurements. Against 4 measured apparent activation energies, of silanes with silica's OH and of water with Al–CH₃, with zero-point terms added, r²SCAN+rVV10 was off by 0.27 eV on average (31% of their mean size), and too low in 2. On the same structures the error was 0.26 eV (30%) in HSE06-D3(BJ), 0.28 eV (33%) in rev-vdW-DF2, 0.48 eV (56%) in RPBE. Of 5 differences over 0.3 eV between those cases, r²SCAN+rVV10 had the right sign in 3, and was off by 0.45 eV (55%) on average. One reference was measured in supercritical CO₂, and one is our slope through two measured rates. No barrier of a metal precursor, or on a nitride, was checked. As a rough test of energies, one molecule's ligand exchanges in r²SCAN+rVV10 released this share of a whole cycle's measured heat, which includes the film's condensation: 72% for Al₂O₃. RPBE has no dispersion term, so can put a state that dispersion binds, as it does a large adsorbed molecule, far too high. The methods' agreement is therefore also counted without it."], "members": [{"member": "Cp", "r²SCAN+rVV10": -0.81, "HSE06-D3(BJ)": -0.77, "rev-vdW-DF2": -0.7, "RPBE": 0.78, "ωB97M-V": -0.67}, {"member": "MeCp", "r²SCAN+rVV10": -0.92, "HSE06-D3(BJ)": -0.87, "rev-vdW-DF2": -0.78, "RPBE": 0.81, "ωB97M-V": -0.78}], "agreement": {"margin": 0.03, "all methods but RPBE": {"on_each_member's_sign": {"agree": 2, "disagree": 0}, "on_each_pair's_order": {"agree": 1, "disagree": 0}}, "all methods": {"on_each_member's_sign": {"agree": 0, "disagree": 2}, "on_each_pair's_order": {"agree": 0, "disagree": 0, "too_close_to_tell": 1}}, "HSE06-D3(BJ) against r²SCAN+rVV10": {"on_each_member's_sign": {"agree": 2, "disagree": 0}, "on_each_pair's_order": {"agree": 1, "disagree": 0}, "mean_difference": 0.045, "mean_absolute_difference_as_percent_of_the_mean_size": 5.2, "mean_absolute_difference_in_changes_between_members_as_percent_of_their_mean_size": 9.1}, "rev-vdW-DF2 against r²SCAN+rVV10": {"on_each_member's_sign": {"agree": 2, "disagree": 0}, "on_each_pair's_order": {"agree": 1, "disagree": 0}, "mean_difference": 0.125, "mean_absolute_difference_as_percent_of_the_mean_size": 14.5, "mean_absolute_difference_in_changes_between_members_as_percent_of_their_mean_size": 27.3}, "ωB97M-V against r²SCAN+rVV10": {"on_each_member's_sign": {"agree": 2, "disagree": 0}, "on_each_pair's_order": {"agree": 1, "disagree": 0}, "mean_difference": 0.14, "mean_absolute_difference_as_percent_of_the_mean_size": 16.2, "mean_absolute_difference_in_changes_between_members_as_percent_of_their_mean_size": 0.0}, "RPBE against r²SCAN+rVV10": {"on_each_member's_sign": {"agree": 0, "disagree": 2}, "on_each_pair's_order": {"agree": 0, "disagree": 0, "too_close_to_tell": 1}, "mean_difference": 1.66, "mean_absolute_difference_as_percent_of_the_mean_size": 191.9, "mean_absolute_difference_in_changes_between_members_as_percent_of_their_mean_size": 127.3}}}, {"quantity": "the adsorption energy, in eV", "methods_and_checks": ["Plane-wave PAW DFT on slabs in the DFT code, with no zero-point terms. A learned potential proposed the structures, r²SCAN+rVV10 converged them, and any other method is a single point on those. This sort of step missed our check against measurements. Against 4 measured apparent activation energies, of silanes with silica's OH and of water with Al–CH₃, with zero-point terms added, r²SCAN+rVV10 was off by 0.27 eV on average (31% of their mean size), and too low in 2. On the same structures the error was 0.26 eV (30%) in HSE06-D3(BJ), 0.28 eV (33%) in rev-vdW-DF2, 0.48 eV (56%) in RPBE. Of 5 differences over 0.3 eV between those cases, r²SCAN+rVV10 had the right sign in 3, and was off by 0.45 eV (55%) on average. One reference was measured in supercritical CO₂, and one is our slope through two measured rates. No barrier of a metal precursor, or on a nitride, was checked. As a rough test of energies, one molecule's ligand exchanges in r²SCAN+rVV10 released this share of a whole cycle's measured heat, which includes the film's condensation: 72% for Al₂O₃. RPBE has no dispersion term, so can put a state that dispersion binds, as it does a large adsorbed molecule, far too high. The methods' agreement is therefore also counted without it."], "members": [{"member": "Cp", "r²SCAN+rVV10": -1.48, "HSE06-D3(BJ)": -1.5, "rev-vdW-DF2": -1.29, "RPBE": 0.12, "ωB97M-V": -1.53}, {"member": "MeCp", "r²SCAN+rVV10": -1.49, "HSE06-D3(BJ)": -1.5, "rev-vdW-DF2": -1.29, "RPBE": 0.19, "ωB97M-V": -1.55}], "agreement": {"margin": 0.03, "all methods but RPBE": {"on_each_member's_sign": {"agree": 2, "disagree": 0}, "on_each_pair's_order": {"agree": 0, "disagree": 0, "too_close_to_tell": 1}}, "all methods": {"on_each_member's_sign": {"agree": 0, "disagree": 2}, "on_each_pair's_order": {"agree": 0, "disagree": 0, "too_close_to_tell": 1}}, "HSE06-D3(BJ) against r²SCAN+rVV10": {"on_each_member's_sign": {"agree": 2, "disagree": 0}, "on_each_pair's_order": {"agree": 0, "disagree": 0, "too_close_to_tell": 1}, "mean_difference": -0.015, "mean_absolute_difference_as_percent_of_the_mean_size": 1.0, "mean_absolute_difference_in_changes_between_members_as_percent_of_their_mean_size": null}, "rev-vdW-DF2 against r²SCAN+rVV10": {"on_each_member's_sign": {"agree": 2, "disagree": 0}, "on_each_pair's_order": {"agree": 0, "disagree": 0, "too_close_to_tell": 1}, "mean_difference": 0.195, "mean_absolute_difference_as_percent_of_the_mean_size": 13.1, "mean_absolute_difference_in_changes_between_members_as_percent_of_their_mean_size": null}, "ωB97M-V against r²SCAN+rVV10": {"on_each_member's_sign": {"agree": 2, "disagree": 0}, "on_each_pair's_order": {"agree": 0, "disagree": 0, "too_close_to_tell": 1}, "mean_difference": -0.055, "mean_absolute_difference_as_percent_of_the_mean_size": 3.7, "mean_absolute_difference_in_changes_between_members_as_percent_of_their_mean_size": null}, "RPBE against r²SCAN+rVV10": {"on_each_member's_sign": {"agree": 0, "disagree": 2}, "on_each_pair's_order": {"agree": 0, "disagree": 0, "too_close_to_tell": 1}, "mean_difference": 1.64, "mean_absolute_difference_as_percent_of_the_mean_size": 110.4, "mean_absolute_difference_in_changes_between_members_as_percent_of_their_mean_size": null}}}, {"quantity": "the reaction energy, in eV", "methods_and_checks": ["Plane-wave PAW DFT on slabs in the DFT code, with no zero-point terms. A learned potential proposed the structures, r²SCAN+rVV10 converged them, and any other method is a single point on those. This sort of step missed our check against measurements. Against 4 measured apparent activation energies, of silanes with silica's OH and of water with Al–CH₃, with zero-point terms added, r²SCAN+rVV10 was off by 0.27 eV on average (31% of their mean size), and too low in 2. On the same structures the error was 0.26 eV (30%) in HSE06-D3(BJ), 0.28 eV (33%) in rev-vdW-DF2, 0.48 eV (56%) in RPBE. Of 5 differences over 0.3 eV between those cases, r²SCAN+rVV10 had the right sign in 3, and was off by 0.45 eV (55%) on average. One reference was measured in supercritical CO₂, and one is our slope through two measured rates. No barrier of a metal precursor, or on a nitride, was checked. As a rough test of energies, one molecule's ligand exchanges in r²SCAN+rVV10 released this share of a whole cycle's measured heat, which includes the film's condensation: 72% for Al₂O₃. RPBE has no dispersion term, so can put a state that dispersion binds, as it does a large adsorbed molecule, far too high. The methods' agreement is therefore also counted without it."], "members": [{"member": "Cp", "r²SCAN+rVV10": -1.05, "HSE06-D3(BJ)": -1.1, "rev-vdW-DF2": -1.03, "RPBE": -0.34, "ωB97M-V": -1.14}, {"member": "MeCp", "r²SCAN+rVV10": -1.14, "HSE06-D3(BJ)": -1.16, "rev-vdW-DF2": -1.07, "RPBE": -0.36, "ωB97M-V": -1.22}], "agreement": {"margin": 0.03, "all methods but RPBE": {"on_each_member's_sign": {"agree": 2, "disagree": 0}, "on_each_pair's_order": {"agree": 1, "disagree": 0}}, "all methods": {"on_each_member's_sign": {"agree": 2, "disagree": 0}, "on_each_pair's_order": {"agree": 0, "disagree": 0, "too_close_to_tell": 1}}, "HSE06-D3(BJ) against r²SCAN+rVV10": {"on_each_member's_sign": {"agree": 2, "disagree": 0}, "on_each_pair's_order": {"agree": 1, "disagree": 0}, "mean_difference": -0.035, "mean_absolute_difference_as_percent_of_the_mean_size": 3.2, "mean_absolute_difference_in_changes_between_members_as_percent_of_their_mean_size": 33.3}, "rev-vdW-DF2 against r²SCAN+rVV10": {"on_each_member's_sign": {"agree": 2, "disagree": 0}, "on_each_pair's_order": {"agree": 1, "disagree": 0}, "mean_difference": 0.045, "mean_absolute_difference_as_percent_of_the_mean_size": 4.1, "mean_absolute_difference_in_changes_between_members_as_percent_of_their_mean_size": 55.6}, "ωB97M-V against r²SCAN+rVV10": {"on_each_member's_sign": {"agree": 2, "disagree": 0}, "on_each_pair's_order": {"agree": 1, "disagree": 0}, "mean_difference": -0.085, "mean_absolute_difference_as_percent_of_the_mean_size": 7.8, "mean_absolute_difference_in_changes_between_members_as_percent_of_their_mean_size": 11.1}, "RPBE against r²SCAN+rVV10": {"on_each_member's_sign": {"agree": 2, "disagree": 0}, "on_each_pair's_order": {"agree": 0, "disagree": 0, "too_close_to_tell": 1}, "mean_difference": 0.745, "mean_absolute_difference_as_percent_of_the_mean_size": 68.0, "mean_absolute_difference_in_changes_between_members_as_percent_of_their_mean_size": 77.8}}}]}